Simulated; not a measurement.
{"formula": "AlP", "space_group": "F-43m", "property": "a dopant's or impurity's charge states, levels and formation energy", "of": {"defect": "N on P's site"}, "series": ["Guests on P's site in AlP (F-43m)", "N on P's site in different crystals"], "results": {"r²SCAN": {"method": {"name": "r²SCAN supercell at one k-point, searched from several starting structures in PBEsol, corrected for its size, and set against HSE06's band edges, with the energies of the states that are stable or nearly so from a larger supercell of 128 atoms", "program": "VASP 6.6.1 for the supercells and the alignment of the band edges, and our DFT code for the host's permittivities, gap in HSE06 and competing phases, with our own scripts for the search, the relaxations and the size correction", "known_error": "As it's run here, against 16 measured levels of s and p elements on a site (12 in Si or Ge), this method was 0.09 eV off on average, or 7% of the gap (34% at worst), where guessing mid-gap is 31% off. That passed our mark. It gave no value for 2 more. The tests of the method as it's run here weren't blind: the calculation, and our rules for which values count, were refined after results on those cases had been seen, though nothing was fitted to them. Formation energies were checked only for 8 interstitial 3d metals in Si, and were 0.43 eV (16%) from measured ones on average, and mostly too low.", "formation_energies": "They are VASP's, all raised by 0.10 eV, which is our DFT code's difference from it on single points at a charge of 0, each with its own elements. That is because VASP's PAW files here are lighter."}, "values": {"host_band_gap_in_HSE06_eV": 2.28, "stable_charges": [0], "transition_levels": [], "formation_energy_with_fermi_level_at_valence_band_top_eV": {"0": 1.79, "-1": 4.54}, "formation_energy_with_fermi_level_in_mid_gap_eV": 1.79, "growth_for_these_energies": {"favours_the_defect": "most", "chemical_potentials_from_elements_at_0_K_eV": {"N": -1.76, "P": 0.0}, "in_equilibrium_with": ["solid AlN from the Materials Project"]}}, "bader_charges": {"method": "Bader's partition of r²SCAN's density in our DFT code, on VASP's structures and spins, in units of e. They are usually much smaller than formal charges.", "by_the_cell's_charge": {"0": {"guest": -2.43, "atom_that_it_replaces": -2.21, "nearest_neighbours": [{"element": "Al", "count": 4, "mean_charge": 2.25, "in_the_perfect_crystal": 2.21}]}}}, "second_code": {"method": "Our DFT code repeated the stable states in r²SCAN as single points on VASP's structures and spins, with its own PAW files and its own energies of the elements. It then searched each for a lower electronic state, with the spin free and the atoms held. The structures, the band edges, any change in a larger supercell and any hydrogen-like estimate are taken from the first calculation, so those aren't checked.", "formation_energy_from_the_elements_in_mid_gap": {"VASP_eV": -0.07, "dft_eV": 0.02}, "search_by_charge": {"0": "It found no state more than 0.05 eV lower."}}}, "HSE06": {"method": {"name": "HSE06 supercell at one k-point, with the atoms relaxed from where r²SCAN left them after a search in PBEsol, and corrected for its size, with r²SCAN's changes of energy in a larger supercell of 128 atoms", "program": "Our DFT code, after the semilocal runs in VASP 6.6.1, with our own scripts for the search, the relaxations and the size correction", "known_error": "As it's run here, against 18 measured levels of s and p elements on a site (13 in Si or Ge), this method was 0.08 eV off on average, or 9% of the gap (36% at worst), and mostly too high, where guessing mid-gap is 32% off. That passed our mark. The tests of the method as it's run here weren't blind: the calculation, and our rules for which values count, were refined after results on those cases had been seen, though nothing was fitted to them."}, "values": {"host_band_gap_eV": 2.28, "stable_charges": [0], "transition_levels": []}}, "DD-RSH-CAM": {"method": {"name": "DD-RSH-CAM supercell at one k-point, with the atoms relaxed from where r²SCAN left them after a search in PBEsol, and corrected for its size, with r²SCAN's changes of energy in a larger supercell of 128 atoms", "program": "Our DFT code, after the semilocal runs in VASP 6.6.1, with our own scripts for the search, the relaxations and the size correction", "known_error": "As it's run here, against 16 measured levels of s and p elements on a site (13 in Si or Ge), this method was 0.10 eV off on average, or 10% of the gap (42% at worst), and mostly too high, where guessing mid-gap is 31% off. That passed our mark. It gave no value for 2 more. The tests of the method as it's run here weren't blind: the calculation, and our rules for which values count, were refined after results on those cases had been seen, though nothing was fitted to them."}, "values": {"host_band_gap_eV": 2.49, "stable_charges": [0], "transition_levels": []}}}, "agreement": "The functionals r²SCAN, HSE06 and DD-RSH-CAM agree that this defect stays neutral, with no donor or acceptor level. These results aren't independent: the hybrids start from r²SCAN's structures and spins, or from each other's, and try no other charge, and r²SCAN takes HSE06's band edges.", "formation_energy_from_the_elements_in_mid_gap": {"about": "The guest comes from its element at 0 K, and any atom that it replaces returns to its own, so no compound limits their chemical potentials. The Fermi level is in the middle of HSE06's gap, and each method has its own lowest charge there. The elements have r²SCAN's structures and magnetic orders in each method, but for weak moments and moves worth under 0.05 eV, and any change that r²SCAN found in a larger supercell is added in each. Unless it's noted otherwise, the r²SCAN and rev-vdW-DF2 values are VASP's, shifted by our DFT code's difference from it on single points in r²SCAN. The HSE06 value comes from the same code and supercells as its levels, with no dispersion forces. The rev-vdW-DF2 value comes from single points in VASP on r²SCAN's structures and spins, at each charge within 0.5 eV of the lowest in r²SCAN. HSE06's and rev-vdW-DF2's formation energies haven't been checked against measurements.", "r²SCAN": {"program": "VASP, shifted towards our DFT code", "charge": 0, "energy_eV": 0.02}, "HSE06": {"program": "our DFT code", "charge": 0, "energy_eV": 0.28, "by_charge_with_fermi_level_at_valence_band_top_eV": {"0": 0.28}}, "rev-vdW-DF2": {"program": "VASP, shifted towards our DFT code", "charge": 0, "energy_eV": -0.28}, "agreement": {"on_the_sign": "they disagree", "spread_eV": 0.56, "spread_as_percent_of_the_mean_size": 290}}, "explaining_quantities": {"about": "These are for the first supercell, and the charges that came out stable, except those whose energy is only an estimate. Each functional relaxes from the last one's structure, and stops once it's predicted to gain under 8 meV more (16 in r²SCAN, after its first step), so distances may be a few hundredths of an Å off its own minimum, or still the last one's. One k-point can split bonds that should be equal, by as much as 6% for a soft centre in a narrow gap, and so a splitting of that size doesn't show a real distortion. A guest's move off its site may be false too. Orbitals are Kohn–Sham ones at the supercell's one k-point, which misses the band edges, and count from that functional's own valence-band top with no correction for the cell's charge, so they aren't transition levels. The nearest atoms needn't all be bonded.", "host_band_edges_on_r²SCAN's_structure_with_the_mean_potentials_aligned": {"r²SCAN": {"valence_band_top_eV": 0.0, "conduction_band_bottom_eV": 1.93}, "HSE06": {"valence_band_top_eV": -0.3, "conduction_band_bottom_eV": 1.98}}, "host_static_permittivity_in_r²SCAN_principal_values": [9.5, 9.5, 9.5], "r²SCAN": {"moments_and_shares": "within VASP's atomic spheres", "nearest_atoms_of_the_replaced_atom_Å": {"Al": [2.37, 2.37, 2.37, 2.37]}, "by_charge": {"0": {"no_atom_moved_in_this_functional": true, "nearest_atoms_Å": {"Al": [2.04, 2.04, 2.04, 2.04]}, "guest_off_its_site_Å": 0.0, "largest_move_of_a_host_atom_Å": 0.34, "the_cell's_moment_μB": 0, "highest_filled_orbital": {"eV": -0.01, "percent_on_the_guest": 1}, "lowest_empty_orbital": {"eV": 2.34, "percent_on_the_guest": 19}}}}, "HSE06": {"moments_and_shares": "Hirshfeld's and Voronoi's, in our DFT code", "nearest_atoms_of_the_replaced_atom_Å": {"Al": [2.37, 2.37, 2.37, 2.37]}, "by_charge": {"0": {"no_atom_moved_in_this_functional": true, "nearest_atoms_Å": {"Al": [2.04, 2.04, 2.04, 2.04]}, "guest_off_its_site_Å": 0.0, "largest_move_of_a_host_atom_Å": 0.34, "the_cell's_moment_μB": 0, "highest_filled_orbital": {"eV": -0.06, "percent_on_the_guest": 0}, "lowest_empty_orbital": {"eV": 2.75, "percent_on_the_guest": 7}}}}, "DD-RSH-CAM": {"moments_and_shares": "Hirshfeld's and Voronoi's, in our DFT code", "nearest_atoms_of_the_replaced_atom_Å": {"Al": [2.37, 2.37, 2.37, 2.37]}, "by_charge": {"0": {"nearest_atoms_Å": {"Al": [2.03, 2.03, 2.03, 2.04]}, "guest_off_its_site_Å": 0.0, "largest_move_of_a_host_atom_Å": 0.34, "the_cell's_moment_μB": 0, "highest_filled_orbital": {"eV": -0.06, "percent_on_the_guest": 0}, "lowest_empty_orbital": {"eV": 2.94, "percent_on_the_guest": 7}}}}}, "structure": {"host": {"relaxed_in": "r²SCAN", "relaxed_by": "our DFT code", "cell": {"a": 5.478}, "sites": [["Al", "4a", 0, 0, 0], ["P", "4c", 0.25, 0.25, 0.25]], "starting_structure": "a measured one from the Crystallography Open Database"}, "defect_in_r²SCAN": {"supercell_vectors_Å": [[-8.218, 0.0, 8.218], [0.0, 8.218, 8.218], [-8.218, 8.218, 0.0]], "the_16_nearest_atoms_from_the_guest_by_charge_Å": {"0": [["Al", 1.18, 1.17, -1.18], ["Al", -1.18, 1.17, 1.18], ["Al", -1.18, -1.18, -1.18], ["Al", 1.18, -1.18, 1.18], ["P", 2.68, -2.68, 0.01], ["P", -2.69, -2.68, -0.01], ["P", -0.01, -2.68, -2.69], ["P", 0.01, -2.68, 2.68], ["P", 2.69, -0.01, 2.68], ["P", -2.69, -0.01, -2.68], ["P", 2.68, 2.69, -0.02], ["P", -0.02, 2.69, 2.69], ["P", 2.69, 0.01, -2.69], ["P", -2.69, 0.02, 2.69], ["P", -2.69, 2.69, 0.02], ["P", 0.02, 2.69, -2.69]]}}}, "notes": {"on all the methods": ["Charges from +2 to −2 were calculated, in a supercell of 54 atoms whose images lie 11.6 Å apart. There, at one mean-value k-point, away from Γ, VASP relaxed 24 defect structures with PBEsol, and then, with r²SCAN, the best at each charge that the defect held. A relaxation stops, often at its first step in the second functional, once it is predicted to gain under 4 meV more in the first or 8 meV in the second (16 after its first step), and that gain is counted. One that runs out of steps may have up to 50 meV left. The size correction (after Kumagai and Oba) uses a static permittivity of 9.5. Of the structures in PBEsol, 8 began from random distortions, at charges of 0 and −1. Where PBEsol left other forms near the best there, the lowest few were relaxed in r²SCAN too. That stage found no clearly lower state that is counted.", "An electron that might trap itself beside it wasn't sought.", "Only the nearest neighbours are listed, so longer bonds may be left out.", "Every value leaves out spin–orbit coupling, which in r²SCAN narrows the host's gap by 0.02 eV (1%).", "The host was relaxed with its symmetry kept. On a coarser k-mesh that both codes took, VASP's gap with the supercell's PAW files differs from our DFT code's in HSE06 by +0.004 eV (+0.2%), and in DD-RSH-CAM by +0.014 eV (+0.6%).", "DD-RSH-CAM's share of exact exchange comes from the electronic permittivity in r²SCAN, and wasn't made self-consistent. Fitted to the screening in the random-phase approximation on r²SCAN's bands, its inverse range is 1.23 Å⁻¹.", "The search can still miss a lower structure. In 91 settled defects of a random sample, twelve further random starting structures at each charge that they held lowered the least energy at some Fermi level by over 0.1 eV in 11, in r²SCAN's first supercell. The median of those falls was 0.4 eV (17% of the gap), and the largest 1.9 eV. Counting unstable charges too, 27 of 424 states fell by over 0.1 eV. This record's values include no such further random structures.", "To scale any error here, 0.1 eV is 4.4% of this crystal's gap in HSE06. The tests and other runs of ours that the methods' notes cite mostly used earlier builds of the programs."], "on r²SCAN": ["Aligned by the mean electrostatic potential, HSE06's valence-band top lies 0.30 eV below r²SCAN's, and its conduction-band bottom 0.05 eV above r²SCAN's, whose gap is 1.93 eV with the supercell's settings. Unless it is said below, a deep level stays put while those edges move, so its depth changes by that edge's shift.", "With r²SCAN, VASP also relaxed the states that are stable or nearly so in a larger supercell, of 128 atoms whose images lie 15.5 Å apart, and corrected them likewise. That changed their energies by −0.19 eV at 0. The results include those changes, while the structures are the first cell's. Any other charge takes the change of the nearest one that was repeated. Counting from the valence-band top, the first cell alone gave no level in the gap. A still larger cell might move the formation energy by up to as much again, either way.", "The defect is neutral at every Fermi level, with no level in the gap. No negative state was found to be stable in the gap (though the crossing (0/−1) lies only 0.47 eV inside the conduction band).", "At a charge of 0, it has 4 Al at 2.04 Å, where P had 4 Al at 2.37 Å.", "With the Fermi level at the valence-band top, the formation energy is 3.78 eV at a charge of +2 and 7.81 eV at −2. By these runs those charges are never stable, and in a larger cell the defect may not keep them.", "N₂ is taken as no richer than at 1000 K and 1 bar, and all else is at 0 K.", "The chemical potentials rest on energies at 0 K in r²SCAN, by our DFT code, of the elements, the host and any competing phases, each relaxed within its symmetry and searched for lower magnetic states in small cells. Those phases were picked from lists of known and predicted crystals by earlier calculations and learned potentials' estimates, so one may have been missed. Unmeasured cells that seem to be only the host with a little of the guest weren't counted.", "The formation energy depends only on the difference between the two chemical potentials, and other pairs may give the same."], "on HSE06": ["Our DFT code then relaxed the perfect cell and four of the defect's structures in HSE06, on the same lattice. The perfect cell's atoms hardly moved. The valence-band top is the perfect cell's highest level, moved by HSE06's step from its k-point to the true top, and the gap of 2.3 eV is HSE06's by our DFT code.", "At each structure's end our DFT code searched for a lower electronic state, with the net spin free. The atoms were held in that search, so it can miss a state that is lower only once they have moved. For the states that count it found none more than 0.03 eV lower.", "With r²SCAN, VASP also relaxed the states that are stable or nearly so in a larger supercell, of 128 atoms whose images lie 15.5 Å apart, and corrected them likewise. That changed their energies by −0.19 eV at 0. HSE06 wasn't run in that cell, and its energies at those charges are given the same changes. Any other charge takes the change of the nearest one that was repeated.", "The defect is neutral at every Fermi level, with no level found in the gap. No positive state was found to be stable in the gap. No negative state was found to be stable in the gap (though the crossing (0/−1) lies only 0.44 eV inside the conduction band).", "Counting from the valence-band top, the study from r²SCAN's energies, in the same gap, has no level in the gap.", "At a charge of 0, it has 4 Al at 2.04 Å, where P had 4 Al at 2.37 Å.", "The defect's own relaxation in HSE06 gained 0.01 eV at +2, 0.00 eV at 0, 0.00 eV at −1 and 0.00 eV at −2."], "on DD-RSH-CAM": ["Our DFT code then relaxed the perfect cell and four of the defect's structures in DD-RSH-CAM, on the same lattice. The perfect cell's atoms hardly moved. The valence-band top is the perfect cell's highest level, moved by DD-RSH-CAM's step from its k-point to the true top, and the gap of 2.5 eV is DD-RSH-CAM's by our DFT code. DD-RSH-CAM's share of exact exchange falls from 100% at short range to 14% at long range, which is the inverse of the crystal's electronic permittivity, and is half way between at 0.4 Å.", "At each structure's end our DFT code searched for a lower electronic state, with the net spin free. The atoms were held in that search, so it can miss a state that is lower only once they have moved. For the states that count it found none more than 0.03 eV lower.", "With r²SCAN, VASP also relaxed the states that are stable or nearly so in a larger supercell, of 128 atoms whose images lie 15.5 Å apart, and corrected them likewise. That changed their energies by −0.19 eV at 0. DD-RSH-CAM wasn't run in that cell, and its energies at those charges are given the same changes. Any other charge takes the change of the nearest one that was repeated.", "The defect is neutral at every Fermi level, with no level found in the gap. No positive state was found to be stable in the gap. No negative state was found to be stable in the gap (though the crossing (0/−1) lies only 0.29 eV inside the conduction band).", "Counting from the valence-band top, the study from r²SCAN's energies, in HSE06's gap of 2.3 eV, has no level in the gap.", "At a charge of 0, it has 4 Al at 2.03 Å, where P had 4 Al at 2.37 Å.", "The defect's own relaxation in DD-RSH-CAM gained 0.01 eV at +2, 0.01 eV at 0, 0.01 eV at −1 and 0.01 eV at −2."]}, "run_times": ["HSE06 single point, with a search for lower states, in our DFT code (54 atoms): 127 s on 8 vCPUs (AMD EPYC).", "HSE06 relaxation, with a search for lower states, in our DFT code, 5 runs (54 atoms): 41 to 889 s each on 8 vCPUs (AMD EPYC, Intel Xeon).", "HSE06 band edges of the host in our DFT code (2 atoms): 8 s on 16 vCPUs (Intel Xeon).", "DD-RSH-CAM single point, with a search for lower states, in our DFT code (54 atoms): 148 s on 8 vCPUs (AMD EPYC).", "DD-RSH-CAM relaxation, with a search for lower states, in our DFT code, 5 runs (54 atoms): 134 to 533 s each on 8 vCPUs (AMD EPYC, Intel Xeon).", "DD-RSH-CAM band edges of the host in our DFT code (2 atoms): 17 s on 16 vCPUs (Intel Xeon).", "HSE06 single point of a reference in our DFT code, 2 runs (2 to 4 atoms): 8 to 54 s each on 8 vCPUs (AMD EPYC, Intel Xeon).", "r²SCAN single point, with a search for lower states, in our DFT code, 2 runs (54 atoms): 34 to 35 s each on 8 vCPUs (AMD EPYC).", "r²SCAN single point of a reference in our DFT code, 2 runs (2 to 4 atoms): 3 to 4 s each on 8 vCPUs (AMD EPYC)."]}